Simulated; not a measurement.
{"formula": "BaLaCuS3", "space_group": "Pnma", "property": "refractive index and optical absorption", "method": {"name": "r²SCAN+rVV10 by independent particles, moved to HSE06's gap, without excitons, local fields, phonons or spin–orbit coupling", "program": "dft", "known_error": "In our tests on 54 crystals with direct gaps over 1.2 eV, it missed the refractive index measured below the gap by 3% on average, while Abbe numbers were about a quarter too high, and absorption near the edge was often only half the measured."}, "notes": ["r²SCAN+rVV10 misplaces the f levels of La, so the transitions from or to them are unreliable.", "The onsets share the error of HSE06's gap. In our tests on 80 compounds of Cu or Ag, HSE06 missed the measured gap by 0.35 eV on average, and was usually too narrow.", "The remaining notes are on the crystal's structure and ground state.", "A crystal with this formula and space group has been made, but this one began from another, predicted structure, and needn't have the same arrangement of atoms.", "r²SCAN+rVV10 puts Cu's and Ag's filled d levels too high, so such a compound's gap is typically 0.6 to 1.1 eV too narrow, and can close."], "caution": "Some of these results are doubtful; see the notes after them.", "values": {"refractive_index_at_long_wavelengths": 2.37, "electronic_permittivity": 5.63, "refractive_index_at_589_nm": 2.56, "refractive_index_at_589_nm_by_polarisation": {"along a": 2.46, "along b": 2.6, "along c": 2.62}, "birefringence_at_long_wavelengths": 0.099, "birefringence_at_589_nm": 0.157, "abbe_number": null, "onset_of_direct_absorption_at_1_per_μm_eV": 2.28, "onset_above_band_gap_eV": 0.37, "onset_of_direct_absorption_at_10_per_μm_eV": 3.37, "direct_absorption_at_589_nm_per_μm": 0.39, "efficiency_of_an_ideal_solar_cell_0.5_μm_thick_by_direct_absorption_percent": 13.0}, "structure": {"cell": {"a": 13.827, "b": 4.116, "c": 10.95}, "sites": [["Ba", "4c", 0.2212, 0.25, 0.0281], ["La", "4c", 0.0152, 0.25, 0.3287], ["Cu", "4c", 0.4888, 0.25, 0.5909], ["S", "4c", 0.108, 0.25, 0.5652], ["S", "4c", 0.362, 0.25, 0.7331], ["S", "4c", 0.4162, 0.25, 0.3963]], "relaxed_in": "r²SCAN+rVV10", "starting_structure": "a calculated one from the Open Quantum Materials Database"}, "ground_state": {"method": "r²SCAN+rVV10", "program": "dft", "energy_above_hull_meV_per_atom": 75, "magnetic_order": "none"}, "notes_on_the_results": {"notes": ["Every transition is moved up by 0.71 eV, which makes the least direct gap 1.91 eV, as in HSE06. That is also its band gap.", "The transition across r²SCAN+rVV10's least direct gap, at Γ, is forbidden or nearly so: its Kane energy 2|p|²/m is under 0.01 eV. The first transition at that point whose mean Kane energy is 1 eV or more lies 1.15 eV higher.", "Direct absorption that is under 1 per μm, but can still matter in a thick piece, begins at the least direct gap of 1.91 eV.", "Some polarisation reaches 1 per μm at 2.22 eV, and at 2.67 eV all of them do, a spread of 0.45 eV. By axis, it is first reached at 2.67 eV along a, 2.64 eV along b and 2.22 eV along c. In between, the strongest absorption falls back to 0.87 per μm, at 2.57 eV.", "Up to 9 eV, the mean ε₂, smoothed by 0.1 eV, has peaks of 5.8 at 4.5 eV, 5.7 at 5.2 eV and 7.4 at 8.2 eV.", "Light of 589 nm lies above the direct gap, so the index there is the real part of a complex one, which we haven't tested and which can change fast with the wavelength. The mean index rises by 0.1380 from 656 to 486 nm, for an Abbe number of 11.3, which doesn't count, since the crystal absorbs at or near those wavelengths.", "Sunlight (AM1.5G) offers 16.6 mA/cm² above the band gap of 1.91 eV, of which a film 500 nm thick on a mirror, with no reflection at its front, absorbs 8.8. With only the radiative loss of a perfect absorber with that gap, a film's efficiency would be 13.0%.", "The remaining notes are on the crystal's structure and ground state.", "The crystal lies 75 meV per atom above another structure of this formula, one from the Materials Project in space group Pnma too but with its atoms arranged differently."]}, "run_times": {"this_property": ["HSE06 single point with band energies (24 atoms, 24 k-points, bands at 2 k-points): 79 s on 32 vCPUs (Intel Xeon).", "r²SCAN+rVV10 single point with independent-particle optics (24 atoms, 32 k-points, 297 bands, k·p interpolation between the k-points): 5.4 min on 4 vCPUs (Intel Xeon).", "r²SCAN+rVV10 single point with independent-particle optics (24 atoms, 32 k-points, 1 k-point for the optics, 104 empty bands): 54 s on 16 vCPUs (Intel Xeon).", "Together these used 78 vCPU-minutes."]}}